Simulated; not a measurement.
{"formula": "Cs2ZrBr2F4", "space_group": "I4/mmm", "property": "spin–orbit splittings at the band edges", "method": {"name": "r²SCAN with spin–orbit coupling", "program": "dft", "known_error": "In our tests on 11 semiconductors with no atom heavier than tellurium, r²SCAN's split-off energies were typically 5% under the measured ones (in Carrier and Wei, arXiv:cond-mat/0403409), while its gaps are usually too narrow, and its spin splittings have had only one test against measurement (Sakano et al., arXiv:1205.3005)."}, "notes": ["The bands, and so the gap, were made self-consistent with spin–orbit coupling, with no atom moved.", "The crystal has an inversion, which with time reversal keeps every level twofold, so no band's spins are split.", "Coordinates of k are in the reciprocal axes of the conventional cell.", "The remaining notes are on the crystal's structure and ground state.", "The gap of a halide in r²SCAN+rVV10 is typically 25 to 35% too narrow, by our tests."], "caution": "Some of these results are doubtful; see the notes after them.", "structure": {"cell": {"a": 7.185, "c": 8.925}, "sites": [["Cs", "4d", 0, 0.5, 0.25], ["Zr", "2a", 0, 0, 0], ["Br", "4e", 0, 0, 0.2982], ["F", "8h", 0.1964, 0.1964, 0]], "relaxed_in": "r²SCAN+rVV10", "starting_structure": "a calculated one from the Alexandria database"}, "values": {"r²SCAN_gap_without_the_coupling_eV": 4.86, "r²SCAN_gap_with_the_coupling_eV": 4.74, "valence_top_at": "Γ", "conduction_bottom_at": "near k = (0.04, 0, 0.29)", "valence_spin_splitting_meV": 0, "valence_spin_splitting_coefficient_α_eV_Å": 0, "conduction_spin_splitting_meV": 0, "conduction_spin_splitting_coefficient_α_eV_Å": 0}, "ground_state": {"method": "r²SCAN+rVV10", "program": "dft", "energy_above_hull_meV_per_atom": 97, "magnetic_order": "none"}, "notes_on_the_results": {"notes": ["Without the coupling, the valence edge at Γ has three levels within 42 meV. With it, the second pair of levels there lies 16 meV lower than the first, and the third 164 meV lower. The closest fit to one threefold level has a split-off energy of 152 meV. That doesn't count as a value, since without the coupling another level lies only 202 meV beyond them, and may be among those pairs.", "Without the coupling, the conduction edge isn't a threefold level that lies clear of the other bands, so it gets no split-off energy."]}, "run_times": {"this_property": ["r²SCAN single point, 2 runs (9 atoms): 5 s (75 k-points) and 8 s (192 k-points) on 4 vCPUs (Intel Xeon).", "r²SCAN single point with band energies, 2 runs (9 atoms, 75 k-points): 7 s (bands at 14 k-points) and 8 s (bands at 35 k-points) on 4 vCPUs (Intel Xeon).", "r²SCAN+SOC single point with band energies (9 atoms, 75 k-points, with a search for the band edges over many further k-points): 8 s on 16 vCPUs (AMD EPYC).", "Together these used 4.0 vCPU-minutes."]}}